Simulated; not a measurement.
{"formula": "BaTcBr6", "space_group": "C2/m", "property": "orbital make-up of the electronic states", "method": {"name": "r²SCAN+rVV10, with Löwdin's projections of the states", "program": "our DFT code", "known_error": "In our tests on 61 crystals, our DFT code and VASP agreed within 0.05 eV on a centre and 1 point on a share nine times in ten, but another choice of orbitals often changes a share by 10 to 60% of itself, and typically moves a centre by 0.1 eV, or by 0.3 for an early metal's d and 0.7 for a metal's p."}, "notes": ["Our DFT code projects the states on free atoms' orbitals, made orthogonal by Löwdin's method, and our own script averages over energy, so counts and shares are approximate.", "A shell's centre is the mean energy of the middle 80% of its filled states, over all its element's atoms, and its marks are the means around their 10% and 90% points. Its count includes its share of the bonds, so a formally empty shell has one too.", "Energies are from the valence-band top, and states are counted down to −12 eV, or −17 for Ba 5p and Br 4p. A shell may have gaps between its marks, so its centre is a mean and needn't be a level. Weight in a distant band can pull a mark far out, and the centre too.", "The shares of the highest filled and the lowest empty state are means over any states that are degenerate with them. Those within 0.3 eV can differ, since a flatter band nearby can outweigh that state.", "The rest of the states lies in shells that aren't named, such as most elements' outer s, or in no orbital, as between the atoms. Most metals' empty p shells aren't projected on, so their neighbours' counts and shares take in part of that weight.", "The empty d shell of Ba is projected on for the shares, and not for the counts.", "The d shell of Ba is wide enough to take in part of the neighbours' states, so its weight in the filled states can be too high.", "These states are calculated without spin–orbit coupling, which would split Ba 5p and Br 4p.", "The remaining notes are on the crystal's structure and ground state.", "Without a U, the gap in r²SCAN+rVV10 of a compound with moments on an open d shell can be several times too narrow.", "r²SCAN+rVV10 can choose the wrong magnetic order, or give one to a crystal that really has none."], "caution": "The crystal's structure or ground state is in some doubt; see the notes after the results.", "values": {"filled_shells": {"Ba 5p": {"electrons_per_atom": 6.0, "centre_eV": -12.63, "lower_mark_eV": -12.8, "upper_mark_eV": -12.5}, "Tc 4d": {"electrons_per_atom": 5.3, "centre_eV": -2.98, "lower_mark_eV": -4.4, "upper_mark_eV": -0.6}, "Br 4p": {"electrons_per_atom": 5.4, "centre_eV": -2.14, "lower_mark_eV": -4.2, "upper_mark_eV": -0.7}}, "shares_within_0.3_eV_of_the_valence_band_top_percent": {"Br 4p": 85, "Tc 4d": 14}, "shares_within_0.3_eV_of_the_conduction_band_bottom_percent": {"Tc 4d": 76, "Br 4p": 19, "Ba 5d": 2, "the rest": 3}, "shares_of_the_highest_filled_state_percent": {"Br 4p": 100}, "shares_of_the_lowest_empty_state_percent": {"Tc 4d": 77, "Br 4p": 14, "Ba 5d": 1, "the rest": 8}}, "structure": {"cell": {"a": 8.096, "b": 9.995, "c": 6.394, "beta": 108.53}, "sites": [["Ba", "2a", 0, 0, 0], ["Tc", "2d", 0, 0.5, 0.5], ["Br", "4i", 0.2112, 0, 0.5657], ["Br", "8j", 0.1147, 0.3247, 0.7895]], "relaxed_in": "r²SCAN+rVV10", "starting_structure": "a calculated one from the Alexandria database"}, "ground_state": {"method": "r²SCAN+rVV10", "program": "our DFT code", "energy_above_hull_meV_per_atom": 37, "magnetic_order": "antiferromagnetic"}, "notes_on_the_results": {"notes": ["The highest energy at which Ba 5p holds most of the states is −12.51 eV, and the next band begins 7.45 eV above that.", "The remaining notes are on the crystal's structure and ground state.", "The crystal's relaxation moved far from the starting structure.", "The crystal's structure is within 0.1 Å of space group R-3m.", "The crystal's strongest bonds, judged by their lengths, formed chains before its relaxation, and now form a three-dimensional network."]}, "run_times": {"this_property": ["Our DFT code, r²SCAN+rVV10 single point with density of states, 2 runs (16 atoms, 4×4×4 k-mesh, 8×8×8 k-mesh for the density of states, spin-polarised): 72 to 98 s each on 16 vCPUs (Intel Xeon).", "Of these, the runs added for the analysis of the shells (methods run: r²SCAN+rVV10) used 19 vCPU-minutes.", "Of these, the runs added for the analysis of the band edges (methods run: r²SCAN+rVV10) used 26 vCPU-minutes.", "A calculation may also rest on runs that weren't added for it."]}}